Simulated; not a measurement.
{"formula": "Sc8CS4", "space_group": "R-3m", "property": "optical response and colour of a metal", "method": {"name": "r²SCAN", "program": "dft", "known_error": "In our tests on 21 metals, its reflectance near 633 nm missed the measured one by 4 percentage points in the median, but by 19 to 28 in copper, TiN and AuAl₂, and in an earlier test by 38 in VN."}, "notes": ["The spectrum is that of independent particles, without local fields or spin–orbit coupling. The free electrons' damping isn't calculated, but taken as 0.1 eV. The transitions between bands are smeared by 0.1 eV, and their lifetimes, which would smooth peaks and dips, are left out.", "A reflectance is a flat surface's at normal incidence, and the colour is that of its mirror reflection in daylight. They and ε are means over polarisations. The film is free-standing and has that mean ε, and the sunlight is AM1.5G. The sphere is far smaller than the wavelength, and a value for a range is a mean over photon energy.", "The lowest plasmon is taken as the first energy at which ε₁ rises through zero with an ε₂ under 2, or under 5 if that zero is sharp. The strongest peak of energy loss can lie far higher. Over 8 eV ε₁ often grazes zero, so the plasmon can be many eV wide, and another zero could have counted. Its energy hasn't been tested against measurement."], "values": {"unscreened_plasma_energy_of_free_electrons_eV": 1.47, "least_unscreened_plasma_energy_over_polarisations_eV": 1.39, "polarisation_of_plasmon_and_onset": "along c", "lowest_plasmon_eV": 13.7, "interband_onset_eV": null, "reflectance_percent": {"450 nm": 37, "550 nm": 47, "633 nm": 49, "650 nm": 49}, "permittivity_at_633_nm": {"ε1": -1.2, "ε2": 13}, "interband_ε2": {"0.5 eV": 44, "0.75 eV": 36, "1 eV": 28, "1.25 eV": 21, "1.5 eV": 19, "2 eV": 12, "3 eV": 6.0, "5 eV": 6.0}, "plasmonic_quality_−ε1/ε2_at_633_nm": 0.1, "colour_CIELAB": {"L*": 74, "a*": -2, "b*": 11, "C*": 11}, "sunlight_absorbed_by_an_opaque_piece_percent": 50, "daylight_through_a_10_nm_film_percent": 39, "width_of_hyperbolic_range_eV": 0.0, "absorption_of_a_small_sphere_in_water_um2_per_um3": {"400 to 700 nm": 26, "700 to 1350 nm": 7.4}, "mean_interband_ε2_from_800_to_2500_nm": 28}, "structure": {"cell": {"a": 7.058, "c": 17.206}, "sites": [["Sc", "6c", 0, 0, 0.2523], ["Sc", "18h", 0.1569, 0.8431, 0.0741], ["C", "3a", 0, 0, 0], ["S", "3b", 0, 0, 0.5], ["S", "9d", 0.5, 0, 0.5]], "relaxed_in": "r²SCAN", "starting_structure": "a calculated one from the Alexandria database"}, "ground_state": {"method": "r²SCAN", "program": "dft", "energy_above_hull_meV_per_atom": 34, "magnetic_order": "none"}, "notes_on_the_results": {"notes": ["The free electrons' plasma energy is 1.47 eV (1.4 across c and 1.6 along c). The plasmon is given for light polarised along c, where the crystal conducts best. That polarisation's ε₁ first rises through zero at 0.45 eV, but with an ε₂ of 50 that is too damped to count as a plasmon. The lowest zero that is sharp, or has little loss, is the plasmon at 13.70 eV.", "Up to 8 eV, the mean ε₂ of the transitions between bands has a local peak of 7.1 at 5.9 eV. For light polarised along c, the ε₂ of the transitions between bands is already over 1 at 0.3 eV, the lowest energy that is looked at, so no onset is given. A clear window, in which it stays under 1 just above the plasmon, is looked for only where the plasmon lies under 5 eV.", "At 633 nm, by axis, ε is 1.5 + 12i across c and −6.7 + 14i along c. Depending on the polarisation, it reflects 43% across c and 60% along c, a contrast of 16 points by the unrounded values.", "Between 0.5 and 5 eV, a small sphere of it in water absorbs with its most prominent peak at 4.16 eV, where its cross-section for each volume is 45 μm² per μm³ and ε is 0.78 + 5.7i for the polarisation that absorbs most. The sphere's plasmon needs ε₁ near −3.5 and a small ε₂.", "From 1.62 eV to 2.29 eV, ε₁ is negative for one polarisation and positive for another, and that is the widest of several such stretches. But to count as hyperbolic it has to be larger in size than ε₂ in both, and no such range is 0.05 eV wide. Within that stretch it comes nearest at 1.96 eV, where ε is 1.5 + 12i across c and −6.7 + 14i along c."]}, "run_times": {"this_property": ["r²SCAN single point with independent-particle optics (13 atoms, 6×6×6 k-mesh, 171 bands, k·p interpolation between the k-points): 90 s on 4 vCPUs (AMD EPYC)."]}}